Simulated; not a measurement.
{"formula": "LiBaUN3", "space_group": "P2_1/m", "property": "refractive index and optical absorption", "method": {"name": "r²SCAN by independent particles, moved to HSE06's gap, without excitons, local fields, phonons or spin–orbit coupling", "program": "dft", "known_error": "In our tests on 54 crystals with direct gaps over 1.2 eV, it missed the refractive index measured below the gap by 3% on average, while Abbe numbers were about a quarter too high, and absorption near the edge was often only half the measured."}, "notes": ["The onsets share the error of HSE06's gap. In our three tests on gaps that end in an empty f level, HSE06 without spin–orbit coupling lay 0 to 1.1 eV above the measured optical gap.", "Coordinates of k are in the reciprocal axes of the conventional cell.", "The remaining notes are on the crystal's structure and ground state.", "In our tests against measurement, r²SCAN bound U₂N₃ too strongly, by 0.12 to 0.15 eV per atom, though it had UN's formation energy right.", "The gap in r²SCAN is typically 20 to 30% too narrow, by our tests.", "With spin–orbit coupling a gap in r²SCAN is usually too narrow, so it needn't be nearer the real one than the gap without."], "caution": "Some of these results are doubtful; see the notes after them.", "values": {"refractive_index_at_long_wavelengths": 2.47, "electronic_permittivity": 6.08, "refractive_index_at_589_nm": 2.63, "refractive_index_at_589_nm_by_polarisation": {"at 19° from c": 2.43, "along b": 2.72, "at 37° from a": 2.72}, "birefringence_at_long_wavelengths": 0.27, "birefringence_at_589_nm": 0.294, "abbe_number": null, "onset_of_direct_absorption_at_1_per_μm_eV": 2.7, "onset_above_band_gap_eV": 0.39, "onset_of_direct_absorption_at_10_per_μm_eV": 3.26, "direct_absorption_at_589_nm_per_μm": 0, "efficiency_of_an_ideal_solar_cell_0.5_μm_thick_by_direct_absorption_percent": 9.3}, "structure": {"cell": {"a": 7.413, "b": 3.633, "c": 7.481, "beta": 107.86}, "sites": [["Li", "2e", 0.0922, 0.25, 0.0731], ["Ba", "2e", 0.7529, 0.25, 0.2095], ["U", "2e", 0.6587, 0.25, 0.6812], ["N", "2e", 0.3676, 0.25, 0.1514], ["N", "2e", 0.3701, 0.25, 0.5406], ["N", "2e", 0.9366, 0.25, 0.8028]], "relaxed_in": "r²SCAN", "starting_structure": "a calculated one from the Alexandria database"}, "ground_state": {"method": "r²SCAN", "program": "dft", "energy_above_hull_meV_per_atom": 61, "magnetic_order": "none"}, "notes_on_the_results": {"notes": ["Every transition is moved up by 1.31 eV, which makes the least direct gap 2.45 eV, as in HSE06. The band gap in HSE06 is 2.31 eV, and without phonons nothing is absorbed between the two.", "The transition across r²SCAN's least direct gap, at the zone-boundary point k = (0.5, 0, −0.5), is weak: its Kane energy 2|p|²/m is 0.03 eV, as a mean over polarisations. No transition at that point up to 3.0 eV higher has a mean Kane energy of 1 eV.", "Some polarisation reaches 1 per μm at 2.47 eV, and at 2.77 eV all of them do, a spread of 0.30 eV. The first polarisation lies at 43° from c and the last along b, 90° apart.", "Up to 9 eV, the mean ε₂, smoothed by 0.1 eV, has peaks of 5.3 at 4.2 eV, 6.3 at 5.9 eV and 6.4 at 7.7 eV.", "The mean index rises by 0.1722 from 656 to 486 nm, for an Abbe number of 9.5, which doesn't count, since the crystal absorbs at or near those wavelengths.", "Sunlight (AM1.5G) offers 8.8 mA/cm² above the band gap of 2.31 eV, of which a film 500 nm thick on a mirror, with no reflection at its front, absorbs 5.1 by direct transitions. With only the radiative loss of a perfect absorber with that gap, a film's efficiency would be 9.3%. That is as uncertain as the absorption near the edge.", "The shift exceeds the gap that it corrects, so the strength of the absorption near the edge is uncertain. With an empty 5f shell, the real absorption can begin far under HSE06's gap. UO₃'s begins about 1 eV under it (Wei et al., Chem. Sci. 16, 6744, 2025), and uranyl salts absorb from 2.5 eV (Skrodzki et al., Sci. Rep. 8, 11629, 2018), though our HSE06 gives UO₂F₂ a gap of 5.0 eV. If p, d or f levels of uranium form a band edge, spin–orbit coupling mixes them, which can brighten a weak or forbidden transition, though not one that parity forbids, and can shrink the spread between polarisations. r²SCAN misplaces the f levels of uranium, so the transitions from or to them are unreliable.", "Spin–orbit coupling, which is left out, narrows the least direct gap by 0.12 eV, and may move the onsets by as much.", "The remaining notes are on the crystal's structure and ground state.", "The crystal lies 61 meV per atom above another structure of this formula, one from our own calculations in space group Cmcm."]}, "run_times": {"this_property": ["HSE06 single point with band energies (12 atoms, 80 k-points, bands at 4 k-points): 1.7 min on 16 vCPUs (AMD EPYC).", "r²SCAN single point with independent-particle optics (12 atoms, 80 k-points, 116 bands, k·p interpolation between the k-points): 52 s on 4 vCPUs (AMD EPYC).", "r²SCAN single point with independent-particle optics (12 atoms, 80 k-points, 1 k-point for the optics, 51 empty bands): 17 s on 4 vCPUs (AMD EPYC).", "Together these used 32 vCPU-minutes."]}}